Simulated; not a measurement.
{"formula": "CrMn2Ru", "space_group": "P4/mmm", "property": "Mössbauer parameters", "of": {"nucleus": "99Ru"}, "method": {"name": "r²SCAN", "program": "dft", "known_error": "In our tests its isomer shifts missed 11 measured ones by 0.06 mm/s on average, of a range of 1.9."}, "notes": ["The parameters are for atoms at rest. Velocities are for the γ ray of 89.4 keV. The coupling is eQVzz, for the excited level's tabulated quadrupole moment Q of +231 mb (Stone, IAEA, INDC(NDS)-0833, 2021).", "The hyperfine field rests on the calculated magnetic order, leaves out its orbital and dipolar parts, which can be as large, and isn't given as a value. In our tests on two oxides, with parallel spins, it was 0.9 and 2.9 times the measured one.", "The isomer shift is against Ru metal, from the density at the nucleus by a straight line that is fitted to the measured shifts of 11 sites. Four of those are complex ions, which we calculated in salts of our own choice. We haven't compared this nucleus's calculated couplings with measured ones.", "The gradients are those of the magnetic state, whose order, uneven filling of the orbitals or slight distortion can give a site a gradient or an asymmetry that the structure's symmetry forbids.", "The remaining notes are on the crystal's structure and ground state.", "r²SCAN can give a metal moments that are too large, or that the real one lacks, and can choose the wrong order.", "r²SCAN's large moments on Mn made several metals' volumes over 5% too large in our tests."], "structure": {"cell": {"a": 4.221, "c": 3.071}, "sites": [["Cr", "1a", 0, 0, 0], ["Mn", "2e", 0, 0.5, 0.5], ["Ru", "1c", 0.5, 0.5, 0]], "relaxed_in": "r²SCAN", "starting_structure": "a calculated one from the Alexandria database"}, "values": {"sites": {"Ru": {"isomer_shift_mm_per_s": -0.14, "quadrupole_coupling_mm_per_s": -0.04, "Vzz_1e21_V_per_m2": -0.46, "asymmetry": 0, "Vzz_axis": "along c", "contact_hyperfine_field_T": null}}}, "ground_state": {"method": "r²SCAN", "program": "dft", "energy_above_hull_meV_per_atom": 0, "magnetic_order": "ferrimagnetic"}, "notes_on_the_results": {"notes": ["At Ru the calculation gives a contact hyperfine field of −29.1 T, counted as positive along the crystal's net spin moment.", "By Löwdin's projections, Ru's d orbitals hold 7.60 electrons, and dxy + dx²−y² − (dxz + dyz)/2 − dz² is +0.07, with z along the axis of Vzz. These counts move charge from anions to cations, so they compare only between sites with like neighbours, and to about 0.03 electron. A positive imbalance makes Vzz more positive, but uneven p orbitals, which aren't counted, often outweigh it."]}, "run_times": {"this_property": ["r²SCAN single point with electric field gradients, 2 runs (4 atoms, spin-polarised): 21 s (7,056 k-points) and 91 s (18,050 k-points) on 16 vCPUs (AMD EPYC).", "r²SCAN single point (4 atoms, 3,630 k-points, spin-polarised): 83 s on 4 vCPUs (AMD EPYC).", "Together these used 35 vCPU-minutes."]}}